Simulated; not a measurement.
{"formula": "Cd2P3Cl", "space_group": "C2/c", "property": "electric field gradients and quadrupole couplings", "method": {"name": "r²SCAN", "program": "dft", "known_error": "In our tests on 74 crystals, 83 quadrupole couplings of various elements lay typically 10% from the measured ones, and within 25% four times in five, though small ones can be far off."}, "notes": ["The gradients are for atoms at rest. Vzz is the tensor's principal value of largest size. A coupling is the size of eQVzz/h, for the isotope's tabulated quadrupole moment Q (Stone, IAEA, INDC(NDS)-0833, 2021). A site's number counts its element's sites in the structure's order.", "The remaining notes are on the crystal's structure and ground state.", "The gap in r²SCAN is typically 20 to 30% too narrow, by our tests."], "caution": "Some of these results are doubtful; see the notes after them.", "values": {"sites": {"Cd": {"Vzz_1e21_V_per_m2": -15.7, "asymmetry": 0.83}, "P1": {"Vzz_1e21_V_per_m2": -7.51, "asymmetry": 0.93}, "P2": {"Vzz_1e21_V_per_m2": -8.26, "asymmetry": 0.73}, "Cl": {"Vzz_1e21_V_per_m2": -6.56, "asymmetry": 0.02, "Vzz_axis": "along c", "isotope": "35Cl", "quadrupole_coupling_size_MHz": 13.0, "highest_NQR_line_MHz": 6.48}}}, "structure": {"cell": {"a": 8.027, "b": 9.055, "c": 7.6, "beta": 100.57}, "sites": [["Cd", "8f", 0.2433, 0.1513, 0.2867], ["P", "4e", 0, 0.8038, 0.25], ["P", "8f", 0.1159, 0.0463, 0.9653], ["Cl", "4e", 0, 0.3634, 0.25]], "relaxed_in": "r²SCAN", "starting_structure": "a measured one from the Crystallography Open Database"}, "ground_state": {"method": "r²SCAN", "program": "dft", "energy_above_hull_meV_per_atom": 2, "magnetic_order": "none"}, "notes_on_the_results": {"notes": ["By Löwdin's projections, Cl's p orbital along the axis of Vzz holds 1.96 electrons, and the two across it 1.89 each on average. These counts move charge from anions to cations, so they compare only between sites with like neighbours, and to about 0.03 electron. In our tests an imbalance of under 0.2 electron followed the gradient poorly.", "Where the asymmetry is near 1, Vzz's sign and axis say little.", "The remaining notes are on the crystal's structure and ground state.", "The crystal's relaxation began in space group Cc with 12 atoms in the primitive cell, and ended within 0.03 Å of the higher symmetry of space group C2/c."]}, "run_times": {"this_property": ["r²SCAN single point with electric field gradients (12 atoms, 144 k-points): 27 s on 4 vCPUs (AMD EPYC).", "r²SCAN single point (12 atoms, 144 k-points): 40 s on 4 vCPUs (AMD EPYC).", "Together these used 4.5 vCPU-minutes."]}}